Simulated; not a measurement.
{"formula": "La2CuAg2", "space_group": "Amm2", "property": "Bader charges", "method": {"name": "r²SCAN, with Bader's analysis of the density", "program": "our DFT code", "known_error": "In our tests on over 100 crystals, our DFT code's and VASP's mean charges of an element differed by 0.01 e in the median, and by about 0.3 e at most, in perchlorates, where our DFT code's match a calculation with all the electrons."}, "notes": ["Sites are numbered by element in the order of the structure's list, and are given only where an element's atoms differ by 0.05 e or more.", "A Bader charge is not an oxidation state: in a salt it's usually smaller, and in an alloy it also counts how the atoms share the space.", "Our own script averages the atoms' charges, and gives any maximum of the density on a bond between two like atoms of a non-metal or metalloid to those atoms.", "Electrons between the atoms, as in an electride, count as an atom's unless the density has a maximum there."], "structure": {"cell": {"a": 3.881, "b": 4.306, "c": 14.748}, "sites": [["La", "2a", 0, 0, 0], ["La", "2a", 0, 0, 0.2448], ["Cu", "2b", 0.5, 0, 0.427], ["Ag", "2b", 0.5, 0, 0.619], ["Ag", "2b", 0.5, 0, 0.8238]], "relaxed_in": "r²SCAN", "starting_structure": "a calculated one from the Alexandria database"}, "values": {"mean_charges_e": {"La": 1.37, "Cu": -0.7, "Ag": -1.02}, "charges_of_unlike_sites_e": {"Ag1": -1.1, "Ag2": -0.94}, "mean_basin_volumes_Å3": {"La": 24.2, "Cu": 20.2, "Ag": 27.3}}, "ground_state": {"method": "r²SCAN", "program": "our DFT code", "energy_above_hull_meV_per_atom": 33, "magnetic_order": "none"}, "run_times": {"this_property": ["Our DFT code, r²SCAN single point with Bader charges (5 atoms, 792 k-points): 77 s on 4 vCPUs (Intel Xeon)."]}}